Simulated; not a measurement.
{"formula": "FeScO3", "space_group": "Pnma", "property": "band gap", "method": {"name": "HSE06, without phonons or spin–orbit coupling", "program": "dft", "known_error": "In our tests on 44 magnetic insulators of 3d metals, HSE06 missed the measured gap, mostly an edge of absorption, by 0.7 eV on average, and was usually too wide."}, "notes": ["Excitations within a partly filled d shell can absorb light far below this gap.", "Coordinates of k are in the reciprocal axes of the conventional cell.", "The remaining notes are on the crystal's structure and ground state.", "Another structure of this formula, one from the Materials Project in space group P6_3cm, lies 26 meV per atom below the crystal.", "r²SCAN+U can choose the wrong magnetic order, or give one to a crystal that really has none."], "values": {"band_gap_eV": 3.58, "gap_type": "direct", "valence_top_at": "zone-boundary point k = (0, 0.5, 0.5)", "conduction_bottom_at": "zone-boundary point k = (0, 0.5, 0.5)", "least_direct_gap_eV": 3.58, "sizes_of_the_largest_moments_within_atomic_spheres_μB": {"Fe": 3.97}}, "measured": ["Measured on ScFeO3 (R3c): ordered moment 3.71 μB (for Fe, roughly, at 5 K).", "Measured on ScFeO3 (R3c): ordered moment 3.71 μB (for Fe, 5 K, neutron powder diffraction)."], "structure": {"cell": {"a": 5.382, "b": 7.591, "c": 5.047}, "sites": [["Fe", "4a", 0, 0, 0], ["Sc", "4c", 0.0694, 0.25, 0.4735], ["O", "4c", 0.4345, 0.25, 0.6452], ["O", "8d", 0.1911, 0.5746, 0.687]], "relaxed_in": "r²SCAN+U (U = 2.5 eV on Fe)", "starting_structure": "a calculated one from the Materials Project"}, "ground_state": {"method": "r²SCAN+U", "program": "dft", "energy_above_hull_meV_per_atom": 49, "band_gap_eV": 2.6, "magnetic_order": "antiferromagnetic"}, "run_times": {"this_property": ["HSE06 single point with band energies (20 atoms, 32 k-points, bands at 2 k-points, spin-polarised): 40 s on 16 vCPUs (AMD EPYC)."]}}